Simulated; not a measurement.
{"formula": "CdZn2Cl6", "space_group": "C2/c", "property": "band gap", "method": {"name": "HSE06, without phonons or spin–orbit coupling, but for the values that name the coupling", "program": "dft"}, "notes": ["Coordinates of k are in the reciprocal axes of the conventional cell."], "structure": {"cell": {"a": 12.921, "b": 10.903, "c": 7.086, "beta": 109.69}, "sites": [["Cd", "4e", 0, 0.0896, 0.25], ["Zn", "8f", 0.2566, 0.0311, 0.2315], ["Cl", "8f", 0.1078, 0.1012, 0.6521], ["Cl", "8f", 0.1318, 0.497, 0.9481], ["Cl", "8f", 0.1597, 0.2072, 0.2027]], "relaxed_in": "r²SCAN+rVV10", "starting_structure": "a calculated one from the Alexandria database"}, "values": {"band_gap_eV": 5.13, "gap_type": "indirect", "valence_top_at": "zone-boundary point k = (1, 0, 0)", "conduction_bottom_at": "Γ", "least_direct_gap_eV": 5.19, "least_direct_gap_at": "Γ", "band_gap_with_spin_orbit_eV": 5.12}, "ground_state": {"method": "r²SCAN+rVV10", "program": "dft", "energy_above_hull_meV_per_atom": 42, "band_gap_eV": 4.25, "magnetic_order": "none"}, "notes_on_the_results": {"notes": ["The gap with spin–orbit coupling is HSE06's, less the 0.01 eV that the coupling takes from the gap in r²SCAN on this structure."], "on_the_method": {"known_error": "In our tests on ten ionic halides to which it gave 4 to 6 eV, HSE06 was 1.1 to 2.6 eV narrower than the measured band gap."}}, "run_times": {"this_property": ["HSE06 single point with band energies (18 atoms, 12 k-points, bands at 3 k-points): 28 s on 16 vCPUs (Intel Xeon).", "r²SCAN single point (18 atoms, 24 k-points): 17 s on 4 vCPUs (Intel Xeon).", "r²SCAN single point (18 atoms, 105 k-points): 21 s on 16 vCPUs (Intel Xeon).", "r²SCAN single point with band energies (18 atoms, 24 k-points, bands at 68 k-points): 25 s on 16 vCPUs (Intel Xeon).", "r²SCAN single point with band energies (18 atoms, 24 k-points, bands at 10 k-points): 21 s on 4 vCPUs (Intel Xeon).", "r²SCAN+SOC single point with band energies (18 atoms, 24 k-points, with a search for the band edges over many further k-points): 23 s on 16 vCPUs (Intel Xeon).", "Together these used 28 vCPU-minutes.", "Of these, the runs added for a study of the band edges with spin–orbit coupling (methods run: r²SCAN, r²SCAN+SOC) used 21 vCPU-minutes.", "A calculation may also rest on runs that weren't added for it."]}}